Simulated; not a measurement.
{"formula": "Ba2LaPt", "space_group": "P4/nmm", "property": "magnetic moments under pressure", "method": {"name": "r²SCAN, from cells of slightly less and more volume with the shape and atoms relaxed, at 0 K", "program": "dft", "known_error": "In our tests of r²SCAN on three strongly magnetic metals, the net moment's fall with pressure was within 12% of the measured one in two of them, but three times too small in YFe₂, and in 29 crystals whose d ln m/d ln V was 1 or more, another meta-GGA found no magnetic order in half, and typically differed by a factor of two in the rest."}, "notes": ["The values leave out spin–orbit coupling.", "The remaining notes are on the crystal's structure and ground state.", "r²SCAN can give a metal moments that are too large, or that the real one lacks, and can choose the wrong order."], "caution": "Some of these results are doubtful; see the notes after them.", "structure": {"origin_choice": 2, "cell": {"a": 4.262, "c": 20.261}, "sites": [["Ba", "2c", 0.25, 0.25, 0.0885], ["Ba", "2c", 0.25, 0.25, 0.7308], ["La", "2c", 0.25, 0.25, 0.4332], ["Pt", "2c", 0.25, 0.25, 0.5775]], "relaxed_in": "r²SCAN", "starting_structure": "a calculated one from the Alexandria database"}, "values": {"log_moment_slope_with_log_volume": 0.0, "hydrostatic_bulk_modulus_GPa": 19.3}, "ground_state": {"method": "r²SCAN", "program": "dft", "energy_above_hull_meV_per_atom": 4, "magnetic_order": "ferromagnetic"}, "notes_on_the_results": {"notes": ["With 2% less and more volume (steps of 0.02 in ln V), and the shape and atoms relaxed, in the same magnetic order, the pressure changes by +0.40 and −0.37 GPa, which is a bulk modulus of 19.3 GPa. Each 1% of volume changes a by 0.25% and c by 0.49%.", "The integral of the spin density's size, which is 0.28 μB per atom, changes by −0.09% when squeezed and by −0.08% when stretched, so d ln m/d ln V is 0.00. The net moment changes by +0.016 and −0.017 μB per formula unit.", "Its elastic constants didn't settle whether the structure is mechanically stable, and these results are for it with its symmetry kept."]}, "run_times": {"this_property": ["r²SCAN relaxation in a fixed cell, 7 runs (8 atoms, 256 k-points, spin-polarised): from 61 s (1 step) to 2.6 min (4 steps) on 16 vCPUs (AMD EPYC), summing to 11 min."]}}